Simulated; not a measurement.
{"formula": "Mg2Ti2Ir3", "space_group": "R-3m", "property": "orbital make-up of the electronic states", "method": {"name": "r²SCAN, with Löwdin's projections of the states", "program": "our DFT code", "known_error": "In our tests on 61 crystals, our DFT code and VASP agreed within 0.05 eV on a centre and 1 point on a share nine times in ten, but another choice of orbitals often changes a share by 10 to 60% of itself, and typically moves a centre by 0.1 eV, or by 0.3 for an early metal's d and 0.7 for a metal's p."}, "notes": ["Our DFT code projects the states on free atoms' orbitals, made orthogonal by Löwdin's method, and our own script averages over energy, so counts and shares are approximate.", "A shell's centre is the mean energy of the middle 80% of its filled states, over all its element's atoms, and its marks are the means around their 10% and 90% points. Its count includes its share of the bonds, so a formally empty shell has one too.", "Energies are from the Fermi level, and states are counted down to −12 eV, or −17 for Ti 3d. A shell may have gaps between its marks, so its centre is a mean and needn't be a level. Weight in a distant band can pull a mark far out, and the centre too.", "Densities of states are of both spins, and are converged to about 5%, except beside narrow peaks and in dips. Those at the Fermi level are averaged over about 0.1 eV, so beside a steep edge they take in its tail.", "The rest of the states lies in shells that aren't named, such as most elements' outer s, or in no orbital, as between the atoms. Most metals' empty p shells aren't projected on, so their neighbours' counts and shares take in part of that weight.", "These states are calculated without spin–orbit coupling, which would split Ir 5d."], "structure": {"cell": {"a": 4.37, "c": 21.213}, "sites": [["Mg", "6c", 0, 0, 0.1308], ["Ti", "6c", 0, 0, 0.3811], ["Ir", "3a", 0, 0, 0], ["Ir", "6c", 0, 0, 0.2608]], "relaxed_in": "r²SCAN", "starting_structure": "a calculated one from the Alexandria database"}, "values": {"filled_shells": {"Ti 3d": {"electrons_per_atom": 2.9, "centre_eV": -2.58, "lower_mark_eV": -4.9, "upper_mark_eV": -0.4}, "Ir 5d": {"electrons_per_atom": 8.2, "centre_eV": -2.92, "lower_mark_eV": -4.7, "upper_mark_eV": -1.1}}, "states_at_the_fermi_level_per_eV_per_atom": 0.56, "mean_states_per_eV_per_atom_in_ranges_from_the_fermi_level": {"−1.5 to 0 eV": 0.74, "−0.3 to 0 eV": 0.54, "0 to 0.3 eV": 0.49, "0 to 1.5 eV": 0.46}, "shares_at_the_fermi_level_percent": {"Ti 3d": 43, "Ir 5d": 21, "the rest": 36}, "states_at_the_fermi_level_per_eV_per_atom_of_its_element": {"Ti 3d": 0.85, "Ir 5d": 0.28}}, "ground_state": {"method": "r²SCAN", "program": "our DFT code", "energy_above_hull_meV_per_atom": 78, "magnetic_order": "none"}, "notes_on_the_results": {"notes": ["Within 1.5 eV of the Fermi level the density of states, per eV and atom and averaged over about 0.1 eV, is highest (1.19) at −1.20 eV. Within 1.5 eV of the Fermi level it is lowest (0.31) at +0.95 eV."]}, "run_times": {"this_property": ["Our DFT code, r²SCAN single point with density of states (7 atoms, 10×10×10 k-mesh, 18×18×18 k-mesh for the density of states): 46 s on 16 vCPUs (Intel Xeon)."]}}